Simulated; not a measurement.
{"material": "amorphous Al₀.₈La₀.₂O₁.₅ on Ge", "family": "amorphous insulators on silicon, germanium and other cubic channels", "design": {"channel": "Ge", "host": "Al", "guest": "La", "share": 0.2, "nitrogen": 0}, "what": "one periodic stack of amorphous Al₀.₈La₀.₂O₁.₅ and Ge(001), with two interfaces", "formula": "Al45La11Ge88O100", "method": "A stack is periodic, with two abrupt interfaces on Ge(001), and has no native oxide, interlayer, hydrogen or fixed charge. The insulator has just enough extra anions to take the electrons of the faces' cut bonds. The insulator was melted and quenched between the faces by the learned potential PET-MAD, with every mass set to 25 u, under restraints that keep the channel whole, its back bonds free of anions, the anions apart and the film unpolarised. Then r²SCAN relaxed it for up to about eight steps at one k-point, with the channel's inner planes held, and lined up the two sides by the potentials at their atoms. The insulator's edges are medians over 6 cells of the glass alone, which PET-MAD quenched and r²SCAN relaxed. They are from PBE0 with 1/ε∞ of exact exchange, in one snapshot of PET-MAD's zero-point and 300 K vibrations. The channel's edges are HSE06's at r²SCAN's lattice, with the valence edge raised as spin–orbit coupling raises r²SCAN's. The code is our DFT code, but for the channel's lattice and spin–orbit shift and the glass's ε∞, which are VASP's.", "check_against_measurements": {"summary": "This method failed its check, against internal photoemission from one group on 12 channels and photoemission from seven groups on silicon. Between channels, a change in the insulator's conduction edge over the channel's valence edge was 0.68 eV off (root mean square), where 0.5 was allowed and predicting no change gives 0.70. A change of insulator was 0.69 eV off for electrons, against 0.64, and 0.87 for holes, against 0.92. Without silica, both were about twice as far off as predicting no change. Against internal photoemission, the conduction edges of insulators other than silica lay 0.5 eV too low on silicon, on average, and 0.5 eV too high on germanium. Barriers for holes were 0.7 eV too high on average, and Al₂O₃'s and HfO₂'s on silicon 0.9 to 2.3 eV too high. Nine of the alloy channels weren't compared, SiGe among them. The channel's gap, which the barrier for electrons subtracts, is unchecked, as are the density, the permittivity and the bonds.", "properties": {}}, "caveats": ["The potential feels no long-range field, and it sets where the ions near the interface end up, and so the interface's dipole. Melting eight pairs again in r²SCAN moved their mean barriers by up to 0.7 eV, and the standard errors leave that out.", "A stack has a gap if r²SCAN gives it over 0.3 eV at its one k-point. The others are averaged in, and the mean is unsound if they are the majority.", "By our own rule, a cell is partly crystallised if its cations' strongest Bragg peak is over half a perfect crystal's. Glassy ones have 0.15 to 0.4 of it, and some lie between.", "The hybrid's gaps of these glasses can miss those of real films by about 2 eV either way. Silica's is 9.9 eV against a measured 8.9 (Afanas'ev and Stesmans, 2000)."], "against_photoemission": "This very pair wasn't compared. In the check's Al₂O₃ on Ge, the insulator's conduction edge over the channel's valence edge is 0.58 eV above one group's measured value, and the barrier for holes is 0.48 eV above what follows from that group's gap of the insulator. This design may miss by another amount.", "this_stack": {"electron_barrier_ev": 2.736, "hole_barrier_ev": 3.371, "r2scan_gap_at_one_k_point_ev": 0.934}, "mean_of_all_stacks": {"electron_barrier_ev": 2.862, "hole_barrier_ev": 3.245, "percent_with_a_gap": 90.0}, "partly_crystallised": false, "strongest_bragg_peak_of_the_cations": 0.149, "mean_atom_of_the_channel_faces": {"bonds_to_insulator_anions": 2.062, "bonds_to_insulator_cations": 0.0, "bonds_along_the_face": 0.0, "share_with_under_four_bonds": 0.0}, "largest_force_left_ev_angstrom": 0.116, "quench_ps": 13.8, "structure_from_learned_potential": {"lattice_angstrom": [[11.361, 0.0, 0.0], [0.0, 11.361, 0.0], [0.0, 0.0, 31.584]], "sites_fractional": [["Ge", 0.0389, 0.0355, 0.452], ["Ge", 0.2393, 0.258, 0.4514], ["Ge", 0.0134, 0.5256, 0.4476], ["Ge", 0.2422, 0.7208, 0.4403], ["Ge", 0.5227, 0.0311, 0.4484], ["Ge", 0.7495, 0.2152, 0.4464], ["Ge", 0.5325, 0.5245, 0.4424], ["Ge", 0.7504, 0.7428, 0.4554], ["Ge", 0.1175, 0.3771, 0.4046], ["Ge", 0.3798, 0.1406, 0.4061], ["Ge", 0.1357, 0.8844, 0.4069], ["Ge", 0.3854, 0.6213, 0.3973], ["Ge", 0.6416, 0.3702, 0.4057], ["Ge", 0.8882, 0.1145, 0.4018], ["Ge", 0.6316, 0.8793, 0.4086], ["Ge", 0.8773, 0.6384, 0.4046], ["Ge", 0.9996, 0.2512, 0.3589], ["Ge", 0.2582, 0.0068, 0.3611], ["Ge", 0.0061, 0.7605, 0.3608], ["Ge", 0.2489, 0.4955, 0.3589], ["Ge", 0.5051, 0.258, 0.3602], ["Ge", 0.7536, 0.9957, 0.3599], ["Ge", 0.5083, 0.7584, 0.3595], ["Ge", 0.7567, 0.5038, 0.3607], ["Ge", 0.125, 0.125, 0.3147], ["Ge", 0.375, 0.375, 0.3147], ["Ge", 0.125, 0.625, 0.3147], ["Ge", 0.375, 0.875, 0.3147], ["Ge", 0.625, 0.125, 0.3147], ["Ge", 0.875, 0.375, 0.3147], ["Ge", 0.625, 0.625, 0.3147], ["Ge", 0.875, 0.875, 0.3147], ["Ge", 0.0, 0.0, 0.2698], ["Ge", 0.25, 0.25, 0.2698], ["Ge", 0.0, 0.5, 0.2698], ["Ge", 0.25, 0.75, 0.2698], ["Ge", 0.5, 0.0, 0.2698], ["Ge", 0.75, 0.25, 0.2698], ["Ge", 0.5, 0.5, 0.2698], ["Ge", 0.75, 0.75, 0.2698], ["Ge", 0.125, 0.375, 0.2248], ["Ge", 0.375, 0.125, 0.2248], ["Ge", 0.125, 0.875, 0.2248], ["Ge", 0.375, 0.625, 0.2248], ["Ge", 0.625, 0.375, 0.2248], ["Ge", 0.875, 0.125, 0.2248], ["Ge", 0.625, 0.875, 0.2248], ["Ge", 0.875, 0.625, 0.2248], ["Ge", 0.0, 0.25, 0.1799], ["Ge", 0.25, 0.0, 0.1799], ["Ge", 0.0, 0.75, 0.1799], ["Ge", 0.25, 0.5, 0.1799], ["Ge", 0.5, 0.25, 0.1799], ["Ge", 0.75, 0.0, 0.1799], ["Ge", 0.5, 0.75, 0.1799], ["Ge", 0.75, 0.5, 0.1799], ["Ge", 0.125, 0.125, 0.1349], ["Ge", 0.375, 0.375, 0.1349], ["Ge", 0.125, 0.625, 0.1349], ["Ge", 0.375, 0.875, 0.1349], ["Ge", 0.625, 0.125, 0.1349], ["Ge", 0.875, 0.375, 0.1349], ["Ge", 0.625, 0.625, 0.1349], ["Ge", 0.875, 0.875, 0.1349], ["Ge", 0.9985, 0.0021, 0.0901], ["Ge", 0.255, 0.2496, 0.0877], ["Ge", 0.0003, 0.503, 0.0919], ["Ge", 0.2576, 0.7447, 0.0904], ["Ge", 0.5063, 0.9987, 0.0863], ["Ge", 0.7514, 0.2444, 0.0881], ["Ge", 0.5052, 0.5001, 0.0843], ["Ge", 0.7447, 0.7511, 0.089], ["Ge", 0.1353, 0.3949, 0.0475], ["Ge", 0.3763, 0.1227, 0.0399], ["Ge", 0.1256, 0.8688, 0.0507], ["Ge", 0.3731, 0.6307, 0.0375], ["Ge", 0.639, 0.3709, 0.0395], ["Ge", 0.8704, 0.1119, 0.0415], ["Ge", 0.6151, 0.8552, 0.0381], ["Ge", 0.869, 0.6163, 0.047], ["Ge", 0.0034, 0.2609, 0.0137], ["Ge", 0.2569, 0.9658, 0.0008], ["Ge", 0.9966, 0.7466, 0.0089], ["Ge", 0.206, 0.5483, 0.9924], ["Ge", 0.4918, 0.267, 0.9961], ["Ge", 0.7864, 0.9443, 0.9921], ["Ge", 0.4682, 0.7462, 0.976], ["Ge", 0.8029, 0.4671, 0.9938], ["Al", 0.9678, 0.8452, 0.5248], ["O", 0.7459, 0.1071, 0.6912], ["Al", 0.6184, 0.3044, 0.7464], ["Al", 0.7161, 0.2268, 0.6565], ["O", 0.0931, 0.6572, 0.9763], ["Al", 0.5069, 0.4058, 0.8539], ["O", 0.6418, 0.6242, 0.4663], ["O", 0.7292, 0.8899, 0.7168], ["O", 0.9709, 0.9762, 0.4952], ["Al", 0.3612, 0.5502, 0.7058], ["O", 0.9112, 0.8475, 0.9748], ["Al", 0.58, 0.5806, 0.7797], ["Al", 0.6091, 0.9101, 0.914], ["O", 0.4718, 0.241, 0.7433], ["Al", 0.8216, 0.1326, 0.7406], ["O", 0.4105, 0.3809, 0.8078], ["O", 0.5313, 0.79, 0.7016], ["O", 0.8811, 0.7394, 0.878], ["O", 0.0468, 0.6767, 0.7268], ["O", 0.5115, 0.0353, 0.6982], ["O", 0.168, 0.0084, 0.5918], ["O", 0.9877, 0.9073, 0.8335], ["O", 0.4762, 0.5009, 0.4942], ["Al", 0.3734, 0.4375, 0.5345], ["O", 0.3861, 0.0835, 0.5855], ["Al", 0.6505, 0.9858, 0.685], ["O", 0.468, 0.5285, 0.665], ["O", 0.2945, 0.6431, 0.6182], ["Al", 0.2527, 0.0607, 0.8292], ["O", 0.321, 0.8369, 0.5582], ["Al", 0.1994, 0.5305, 0.5973], ["O", 0.0929, 0.5868, 0.6334], ["La", 0.3736, 0.7783, 0.849], ["O", 0.1291, 0.271, 0.8963], ["O", 0.904, 0.4798, 0.7606], ["Al", 0.2838, 0.2637, 0.8872], ["La", 0.0862, 0.3788, 0.733], ["O", 0.8786, 0.0132, 0.768], ["Al", 0.7298, 0.2052, 0.8301], ["O", 0.1093, 0.261, 0.6648], ["Al", 0.3305, 0.9936, 0.918], ["O", 0.6596, 0.4261, 0.7799], ["O", 0.8278, 0.7403, 0.7599], ["La", 0.3553, 0.8788, 0.7255], ["O", 0.2765, 0.337, 0.4978], ["La", 0.783, 0.8667, 0.8209], ["Al", 0.2313, 0.716, 0.5346], ["O", 0.7784, 0.24, 0.9144], ["Al", 0.2009, 0.5897, 0.8913], ["Al", 0.2494, 0.3256, 0.6549], ["Al", 0.0191, 0.995, 0.7908], ["O", 0.2019, 0.5213, 0.7713], ["Al", 0.8077, 0.4325, 0.8013], ["O", 0.6027, 0.7957, 0.9522], ["O", 0.0266, 0.66, 0.8058], ["O", 0.2408, 0.5573, 0.5438], ["La", 0.6774, 0.6293, 0.8965], ["O", 0.0963, 0.7682, 0.5225], ["O", 0.1196, 0.1022, 0.805], ["O", 0.7078, 0.1942, 0.773], ["O", 0.2807, 0.0716, 0.7028], ["O", 0.2539, 0.5182, 0.9388], ["O", 0.3735, 0.8762, 0.6425], ["O", 0.6415, 0.8229, 0.8701], ["Al", 0.3134, 0.9511, 0.5988], ["Al", 0.1253, 0.1395, 0.932], ["Al", 0.8415, 0.5477, 0.5412], ["O", 0.1822, 0.9839, 0.9498], ["Al", 0.6302, 0.2858, 0.9122], ["La", 0.9396, 0.8598, 0.7036], ["O", 0.3641, 0.8761, 0.968], ["O", 0.2081, 0.7424, 0.8932], ["O", 0.302, 0.5785, 0.8481], ["O", 0.9214, 0.362, 0.9797], ["Al", 0.8271, 0.0937, 0.9057], ["O", 0.4408, 0.974, 0.49], ["O", 0.8541, 0.2473, 0.485], ["O", 0.1414, 0.1457, 0.4751], ["O", 0.6621, 0.6029, 0.7284], ["Al", 0.1876, 0.6994, 0.6566], ["O", 0.3799, 0.3823, 0.8898], ["Al", 0.4129, 0.1511, 0.6986], ["O", 0.5491, 0.5521, 0.8364], ["O", 0.3231, 0.195, 0.8388], ["O", 0.2532, 0.9576, 0.8692], ["O", 0.472, 0.963, 0.9003], ["O", 0.5533, 0.2064, 0.9499], ["La", 0.6848, 0.5334, 0.6654], ["Al", 0.4441, 0.6021, 0.6171], ["Al", 0.9097, 0.3499, 0.6026], ["O", 0.5625, 0.7013, 0.6193], ["O", 0.4121, 0.3948, 0.9817], ["O", 0.3817, 0.2407, 0.6528], ["O", 0.8366, 0.7025, 0.6513], ["O", 0.675, 0.3342, 0.6951], ["O", 0.6098, 0.2161, 0.6187], ["Al", 0.335, 0.5136, 0.7991], ["O", 0.9212, 0.6398, 0.5729], ["O", 0.4325, 0.5606, 0.7569], ["Al", 0.5613, 0.6094, 0.5288], ["Al", 0.6614, 0.7598, 0.7357], ["O", 0.9445, 0.2099, 0.7213], ["La", 0.7436, 0.7895, 0.5853], ["O", 0.7413, 0.9878, 0.9365], ["Al", 0.0453, 0.9374, 0.6138], ["O", 0.1446, 0.6066, 0.4567], ["Al", 0.4246, 0.8426, 0.5163], ["O", 0.8007, 0.5175, 0.9413], ["O", 0.5967, 0.7426, 0.7867], ["O", 0.3248, 0.7416, 0.4881], ["Al", 0.9814, 0.1725, 0.6681], ["Al", 0.1998, 0.0885, 0.7502], ["O", 0.9389, 0.4836, 0.4973], ["Al", 0.9195, 0.3356, 0.5211], ["O", 0.5492, 0.7644, 0.5278], ["O", 0.294, 0.1454, 0.9227], ["O", 0.5769, 0.4346, 0.9107], ["O", 0.0151, 0.2949, 0.5626], ["O", 0.4593, 0.6316, 0.9344], ["O", 0.6387, 0.9197, 0.6342], ["O", 0.9805, 0.0818, 0.9136], ["O", 0.0558, 0.5409, 0.8822], ["O", 0.2312, 0.247, 0.7557], ["O", 0.1086, 0.1917, 0.9827], ["Al", 0.5189, 0.8273, 0.6478], ["Al", 0.4207, 0.4743, 0.9343], ["O", 0.934, 0.8904, 0.5773], ["O", 0.8878, 0.4676, 0.6375], ["Al", 0.3626, 0.2463, 0.7862], ["O", 0.8295, 0.5326, 0.8435], ["O", 0.0979, 0.8204, 0.6468], ["O", 0.7669, 0.0705, 0.8543], ["O", 0.9808, 0.0241, 0.6543], ["O", 0.2244, 0.3825, 0.6038], ["O", 0.8319, 0.7709, 0.5028], ["O", 0.8641, 0.2354, 0.6355], ["O", 0.7015, 0.5988, 0.5495], ["O", 0.2668, 0.7677, 0.7866], ["O", 0.8229, 0.3991, 0.5585], ["Al", 0.9535, 0.624, 0.8531], ["Al", 0.4647, 0.2117, 0.6029], ["Al", 0.932, 0.6312, 0.7616], ["O", 0.2749, 0.6831, 0.702], ["La", 0.9432, 0.3691, 0.8992], ["La", 0.046, 0.8638, 0.9008], ["O", 0.2582, 0.4371, 0.6926], ["O", 0.6355, 0.1262, 0.4688], ["O", 0.4649, 0.5392, 0.5674], ["O", 0.8489, 0.3046, 0.829], ["Al", 0.941, 0.61, 0.6266], ["O", 0.1001, 0.9615, 0.7433], ["Al", 0.1557, 0.6715, 0.7696], ["O", 0.6036, 0.2738, 0.855], ["O", 0.4076, 0.3048, 0.5625], ["O", 0.3282, 0.0331, 0.7817], ["La", 0.2147, 0.1998, 0.558]]}, "structure_after_r2scan": {"lattice_angstrom": [[11.361, 0.0, 0.0], [0.0, 11.361, 0.0], [0.0, 0.0, 31.584]], "sites_fractional": [["Ge", 0.0275, 0.0323, 0.4525], ["Ge", 0.227, 0.2554, 0.4514], ["Ge", 0.0047, 0.5279, 0.4487], ["Ge", 0.2336, 0.7193, 0.4394], ["Ge", 0.5151, 0.0318, 0.4498], ["Ge", 0.7404, 0.2149, 0.4466], ["Ge", 0.5218, 0.5225, 0.4433], ["Ge", 0.737, 0.7397, 0.4551], ["Ge", 0.1087, 0.3774, 0.4055], ["Ge", 0.3735, 0.1408, 0.4072], ["Ge", 0.1299, 0.8849, 0.4073], ["Ge", 0.3788, 0.6202, 0.3975], ["Ge", 0.6348, 0.3711, 0.4068], ["Ge", 0.8807, 0.1159, 0.4022], ["Ge", 0.6231, 0.8801, 0.4096], ["Ge", 0.8694, 0.6386, 0.405], ["Ge", 0.9964, 0.2489, 0.3585], ["Ge", 0.2555, 0.0052, 0.3609], ["Ge", 0.0027, 0.7585, 0.3608], ["Ge", 0.2445, 0.4924, 0.3588], ["Ge", 0.502, 0.2557, 0.3603], ["Ge", 0.7498, 0.9929, 0.3598], ["Ge", 0.5053, 0.7559, 0.3593], ["Ge", 0.753, 0.5017, 0.3604], ["Ge", 0.125, 0.125, 0.3147], ["Ge", 0.375, 0.375, 0.3147], ["Ge", 0.125, 0.625, 0.3147], ["Ge", 0.375, 0.875, 0.3147], ["Ge", 0.625, 0.125, 0.3147], ["Ge", 0.875, 0.375, 0.3147], ["Ge", 0.625, 0.625, 0.3147], ["Ge", 0.875, 0.875, 0.3147], ["Ge", 0.0, 0.0, 0.2698], ["Ge", 0.25, 0.25, 0.2698], ["Ge", 0.0, 0.5, 0.2698], ["Ge", 0.25, 0.75, 0.2698], ["Ge", 0.5, 0.0, 0.2698], ["Ge", 0.75, 0.25, 0.2698], ["Ge", 0.5, 0.5, 0.2698], ["Ge", 0.75, 0.75, 0.2698], ["Ge", 0.125, 0.375, 0.2248], ["Ge", 0.375, 0.125, 0.2248], ["Ge", 0.125, 0.875, 0.2248], ["Ge", 0.375, 0.625, 0.2248], ["Ge", 0.625, 0.375, 0.2248], ["Ge", 0.875, 0.125, 0.2248], ["Ge", 0.625, 0.875, 0.2248], ["Ge", 0.875, 0.625, 0.2248], ["Ge", 0.0, 0.25, 0.1799], ["Ge", 0.25, 0.0, 0.1799], ["Ge", 0.0, 0.75, 0.1799], ["Ge", 0.25, 0.5, 0.1799], ["Ge", 0.5, 0.25, 0.1799], ["Ge", 0.75, 0.0, 0.1799], ["Ge", 0.5, 0.75, 0.1799], ["Ge", 0.75, 0.5, 0.1799], ["Ge", 0.125, 0.125, 0.1349], ["Ge", 0.375, 0.375, 0.1349], ["Ge", 0.125, 0.625, 0.1349], ["Ge", 0.375, 0.875, 0.1349], ["Ge", 0.625, 0.125, 0.1349], ["Ge", 0.875, 0.375, 0.1349], ["Ge", 0.625, 0.625, 0.1349], ["Ge", 0.875, 0.875, 0.1349], ["Ge", 0.9946, 0.0052, 0.0909], ["Ge", 0.2513, 0.2502, 0.0875], ["Ge", 0.9992, 0.503, 0.0924], ["Ge", 0.2552, 0.7456, 0.091], ["Ge", 0.5037, 0.9993, 0.0868], ["Ge", 0.7473, 0.2451, 0.089], ["Ge", 0.5017, 0.4972, 0.0869], ["Ge", 0.7441, 0.7514, 0.0905], ["Ge", 0.1256, 0.3901, 0.0464], ["Ge", 0.3672, 0.1158, 0.0398], ["Ge", 0.1191, 0.8705, 0.0523], ["Ge", 0.368, 0.6194, 0.0412], ["Ge", 0.6268, 0.3666, 0.041], ["Ge", 0.8599, 0.1097, 0.0427], ["Ge", 0.6112, 0.8511, 0.0408], ["Ge", 0.8622, 0.6141, 0.0487], ["Ge", 0.9863, 0.2605, 0.0152], ["Ge", 0.2552, 0.9493, 0.0014], ["Ge", 0.9881, 0.7477, 0.0123], ["Ge", 0.1959, 0.5499, 0.9949], ["Ge", 0.4751, 0.2649, 0.9982], ["Ge", 0.7744, 0.9407, 0.9943], ["Ge", 0.468, 0.7302, 0.9842], ["Ge", 0.7857, 0.467, 0.9969], ["Al", 0.9483, 0.8445, 0.5258], ["O", 0.7189, 0.1062, 0.6917], ["Al", 0.589, 0.3051, 0.7466], ["Al", 0.6905, 0.2268, 0.6571], ["O", 0.0837, 0.6584, 0.98], ["Al", 0.4786, 0.404, 0.8543], ["O", 0.6277, 0.624, 0.4684], ["O", 0.6946, 0.8918, 0.7199], ["O", 0.9569, 0.974, 0.4956], ["Al", 0.3328, 0.5517, 0.706], ["O", 0.9026, 0.8489, 0.9777], ["Al", 0.547, 0.5808, 0.7809], ["Al", 0.5839, 0.9095, 0.9193], ["O", 0.4415, 0.2461, 0.7424], ["Al", 0.7942, 0.132, 0.7409], ["O", 0.381, 0.3787, 0.8085], ["O", 0.4949, 0.7938, 0.7033], ["O", 0.8507, 0.744, 0.8802], ["O", 0.0143, 0.6808, 0.7289], ["O", 0.4805, 0.0387, 0.6986], ["O", 0.1434, 0.0083, 0.5919], ["O", 0.9615, 0.9096, 0.8352], ["O", 0.461, 0.4999, 0.495], ["Al", 0.3543, 0.4367, 0.5342], ["O", 0.362, 0.0829, 0.5867], ["Al", 0.6193, 0.9873, 0.6862], ["O", 0.4431, 0.5277, 0.6667], ["O", 0.2738, 0.6419, 0.6185], ["Al", 0.222, 0.0686, 0.8275], ["O", 0.3016, 0.8383, 0.5579], ["Al", 0.1771, 0.5325, 0.5961], ["O", 0.0703, 0.5902, 0.6322], ["La", 0.3531, 0.7744, 0.8467], ["O", 0.0923, 0.2921, 0.8987], ["O", 0.8724, 0.4845, 0.7621], ["Al", 0.2456, 0.2781, 0.886], ["La", 0.0533, 0.3867, 0.7311], ["O", 0.8504, 0.0127, 0.7688], ["Al", 0.7005, 0.2042, 0.8301], ["O", 0.0803, 0.2643, 0.664], ["Al", 0.3025, 0.0106, 0.914], ["O", 0.6287, 0.4264, 0.7809], ["O", 0.7955, 0.7435, 0.7645], ["La", 0.3162, 0.8861, 0.7234], ["O", 0.2585, 0.3377, 0.4978], ["La", 0.7528, 0.8692, 0.8234], ["Al", 0.2141, 0.7167, 0.5332], ["O", 0.7532, 0.2394, 0.9167], ["Al", 0.1768, 0.5932, 0.8931], ["Al", 0.2211, 0.3285, 0.6545], ["Al", 0.991, 0.9929, 0.7911], ["O", 0.1688, 0.5233, 0.7727], ["Al", 0.7765, 0.4359, 0.8024], ["O", 0.5922, 0.7899, 0.9553], ["O", 0.9984, 0.6633, 0.8077], ["O", 0.2243, 0.5585, 0.5434], ["La", 0.6484, 0.6302, 0.8988], ["O", 0.0772, 0.7682, 0.5254], ["O", 0.087, 0.1044, 0.8046], ["O", 0.6792, 0.194, 0.7731], ["O", 0.2482, 0.0796, 0.7018], ["O", 0.2374, 0.5227, 0.9405], ["O", 0.3446, 0.8746, 0.6426], ["O", 0.6028, 0.8278, 0.8729], ["Al", 0.2885, 0.9509, 0.5983], ["Al", 0.0912, 0.1571, 0.9308], ["Al", 0.8225, 0.5517, 0.5411], ["O", 0.1867, 0.9663, 0.9504], ["Al", 0.6041, 0.2817, 0.9126], ["La", 0.9068, 0.8596, 0.7037], ["O", 0.3538, 0.8384, 0.9828], ["O", 0.1884, 0.7458, 0.8938], ["O", 0.2735, 0.5774, 0.8486], ["O", 0.9012, 0.362, 0.9819], ["Al", 0.8034, 0.0947, 0.907], ["O", 0.4355, 0.976, 0.4925], ["O", 0.8425, 0.249, 0.4859], ["O", 0.1304, 0.1428, 0.4757], ["O", 0.6305, 0.6079, 0.7308], ["Al", 0.1659, 0.7021, 0.6549], ["O", 0.3536, 0.3841, 0.8914], ["Al", 0.3835, 0.1555, 0.6979], ["O", 0.5201, 0.5519, 0.838], ["O", 0.2811, 0.206, 0.8389], ["O", 0.2402, 0.9621, 0.8655], ["O", 0.4468, 0.9716, 0.9144], ["O", 0.5304, 0.2043, 0.9513], ["La", 0.6611, 0.5359, 0.6679], ["Al", 0.4223, 0.598, 0.6179], ["Al", 0.8877, 0.3517, 0.6034], ["O", 0.5396, 0.6982, 0.622], ["O", 0.3923, 0.391, 0.9842], ["O", 0.3538, 0.2445, 0.6522], ["O", 0.8143, 0.7049, 0.6531], ["O", 0.6505, 0.3346, 0.6961], ["O", 0.5831, 0.2135, 0.62], ["Al", 0.3026, 0.5098, 0.7994], ["O", 0.897, 0.6443, 0.5741], ["O", 0.4003, 0.559, 0.758], ["Al", 0.5425, 0.6079, 0.53], ["Al", 0.6214, 0.7645, 0.738], ["O", 0.9182, 0.2085, 0.7217], ["La", 0.7173, 0.7916, 0.5849], ["O", 0.7238, 0.9858, 0.9393], ["Al", 0.0207, 0.9386, 0.6143], ["O", 0.1349, 0.6098, 0.4592], ["Al", 0.4091, 0.8439, 0.5172], ["O", 0.7734, 0.5194, 0.9449], ["O", 0.556, 0.7446, 0.7889], ["O", 0.3112, 0.7443, 0.4882], ["Al", 0.9548, 0.1733, 0.668], ["Al", 0.1648, 0.0986, 0.7487], ["O", 0.926, 0.4878, 0.4985], ["Al", 0.9038, 0.3396, 0.5219], ["O", 0.5304, 0.763, 0.5312], ["O", 0.2501, 0.1548, 0.9197], ["O", 0.5532, 0.4299, 0.9108], ["O", 0.9946, 0.2949, 0.5644], ["O", 0.4522, 0.6211, 0.9413], ["O", 0.6108, 0.9173, 0.6362], ["O", 0.9586, 0.0821, 0.9141], ["O", 0.0277, 0.5528, 0.8861], ["O", 0.1951, 0.256, 0.7557], ["O", 0.0841, 0.1824, 0.9837], ["Al", 0.4904, 0.8251, 0.6488], ["Al", 0.4013, 0.4704, 0.9365], ["O", 0.9093, 0.892, 0.5779], ["O", 0.8656, 0.4697, 0.6388], ["Al", 0.3299, 0.2442, 0.785], ["O", 0.8038, 0.5342, 0.8456], ["O", 0.0739, 0.8227, 0.6477], ["O", 0.7403, 0.0724, 0.8561], ["O", 0.9545, 0.0245, 0.6549], ["O", 0.1995, 0.3849, 0.6035], ["O", 0.8144, 0.7685, 0.5035], ["O", 0.8377, 0.2377, 0.6361], ["O", 0.6814, 0.5978, 0.5517], ["O", 0.2376, 0.7718, 0.7869], ["O", 0.8056, 0.403, 0.5587], ["Al", 0.9255, 0.6301, 0.8549], ["Al", 0.4394, 0.2116, 0.6032], ["Al", 0.901, 0.6359, 0.764], ["O", 0.245, 0.6837, 0.7022], ["La", 0.9057, 0.3813, 0.8996], ["La", 0.0267, 0.8646, 0.9018], ["O", 0.2298, 0.4396, 0.6925], ["O", 0.628, 0.1265, 0.4703], ["O", 0.4462, 0.5358, 0.5685], ["O", 0.8152, 0.308, 0.8303], ["Al", 0.9175, 0.6126, 0.6273], ["O", 0.0749, 0.9618, 0.744], ["Al", 0.1256, 0.6742, 0.7706], ["O", 0.5737, 0.2686, 0.8558], ["O", 0.3844, 0.3041, 0.5629], ["O", 0.3025, 0.0587, 0.7801], ["La", 0.1926, 0.2, 0.5578]]}, "definitions": "The barrier for holes is the channel's valence edge less the insulator's, and that for electrons is the insulator's conduction edge less the channel's. By our own rule, the glass's valence edge passes over one filled level for every 20 anions, which in oxides usually puts it 0.2 to 0.7 eV under the highest, and with nitrogen can put it further. Its conduction edge passes over up to as many empty levels that are spread over fewer than ten atoms.", "run_times": ["r²SCAN and HSE06 on the channel's crystal in our DFT code (8 atoms): 44 s on 16 vCPUs (Intel Xeon).", "melt, quench and vibrations of the glass with PET-MAD, 6 runs (115 atoms): 1,783 to 2,730 s each on 4 vCPUs (AMD EPYC).", "r²SCAN relaxation of the glass in our DFT code, 6 runs (115 atoms): 101 to 402 s each on 16 vCPUs (AMD EPYC, Intel Xeon).", "levels of the glass in our DFT code, once with HSE06 and twice with dielectric-dependent PBE0, 6 runs (115 atoms): 206 to 384 s each on 16 vCPUs (AMD EPYC, Intel Xeon).", "melt and quench of the insulator on the channel with PET-MAD, 10 runs (244 atoms): 980 to 1,365 s each on 16 vCPUs (AMD EPYC).", "r²SCAN relaxation of the stack in our DFT code, 10 runs (244 atoms): 279 to 849 s each on 16 vCPUs (AMD EPYC, Intel Xeon)."]}